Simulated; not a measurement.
{"formula": "HfTiAl2", "space_group": "P4/mmm", "property": "electric field gradients and quadrupole couplings", "method": {"name": "r²SCAN", "program": "dft", "known_error": "In our tests on 74 crystals, 83 quadrupole couplings of various elements lay typically 10% from the measured ones, and within 25% four times in five, though small ones can be far off."}, "notes": ["The gradients are for atoms at rest. Vzz is the tensor's principal value of largest size. A coupling is the size of eQVzz/h, for the isotope's tabulated quadrupole moment Q (Stone, IAEA, INDC(NDS)-0833, 2021).", "Spin–orbit coupling is left out, which can move the gradients at and beside Hf. In our tests it moved some heavy elements' by next to nothing, and Bi's in Bi₂Se₃ by over half."], "caution": "Some of these results are doubtful; see the notes after them.", "structure": {"cell": {"a": 2.914, "c": 8.174}, "sites": [["Hf", "1a", 0, 0, 0], ["Ti", "1b", 0, 0, 0.5], ["Al", "2h", 0.5, 0.5, 0.2608]], "relaxed_in": "r²SCAN", "starting_structure": "a calculated one from the Alexandria database"}, "values": {"sites": {"Hf": {"Vzz_1e21_V_per_m2": 9.12, "asymmetry": 0.0, "isotope": "177Hf", "quadrupole_coupling_size_MHz": 743, "highest_NQR_line_MHz": 159}, "Ti": {"Vzz_1e21_V_per_m2": 2.71, "asymmetry": 0.0, "isotope": "49Ti", "quadrupole_coupling_size_MHz": 16.2, "highest_NQR_line_MHz": 3.47}, "Al": {"Vzz_1e21_V_per_m2": -2.46, "asymmetry": 0.0, "Vzz_axis": "along c", "isotope": "27Al", "quadrupole_coupling_size_MHz": 8.73, "highest_NQR_line_MHz": 2.62}}}, "ground_state": {"method": "r²SCAN", "program": "dft", "energy_above_hull_meV_per_atom": 69, "magnetic_order": "none"}, "notes_on_the_results": {"notes": ["By Löwdin's projections, Al's p orbital along the axis of Vzz holds 0.95 electrons, and the two across it 0.75 each on average. These counts move charge from anions to cations, so they compare only between sites with like neighbours, and to about 0.03 electron. In our tests such counts followed large changes of a gradient, but not always those of about 10%.", "At Hf and Ti, a coarser mesh of k-points may change the gradient by up to a quarter, or by 0.04 × 10²¹ V/m² where it is small."]}, "run_times": {"this_property": ["r²SCAN single point with electric field gradients (4 atoms, 14,400 k-points): 20 s on 16 vCPUs (Intel Xeon).", "r²SCAN single point with electric field gradients (4 atoms, 5,488 k-points): 28 s on 4 vCPUs (Intel Xeon).", "r²SCAN single point (4 atoms, 3,200 k-points): 20 s on 4 vCPUs (Intel Xeon).", "Together these used 8.5 vCPU-minutes."]}}